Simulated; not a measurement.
{"formula": "Bi2(SO4)3", "space_group": "C2/c", "property": "refractive index and optical absorption", "method": {"name": "r²SCAN by independent particles, moved to HSE06's gap, without excitons, local fields, phonons or spin–orbit coupling", "program": "dft", "known_error": "In our tests on 54 crystals with direct gaps over 1.2 eV, it missed the refractive index measured below the gap by 3% on average, while Abbe numbers were about a quarter too high, and absorption near the edge was often only half the measured."}, "notes": ["If p, d or f levels of Bi form a band edge, spin–orbit coupling mixes them, which can brighten a weak or forbidden transition, though not one that parity forbids, and can shrink the spread between polarisations.", "The onsets share the error of HSE06's gap. In our tests on 56 compounds of Tl, Pb or Bi, HSE06 without spin–orbit coupling missed the measured gap by 0.5 eV on average, and was usually too wide.", "The remaining notes are on the crystal's structure and ground state.", "A crystal with this formula and space group has been made, but this one began from another, predicted structure, and needn't have the same arrangement of atoms.", "With spin–orbit coupling a gap in r²SCAN is usually too narrow, so it needn't be nearer the real one than the gap without."], "caution": "Some of these results are doubtful; see the notes after them.", "values": {"refractive_index_at_long_wavelengths": 1.75, "electronic_permittivity": 3.08, "refractive_index_at_589_nm": 1.78, "refractive_index_at_589_nm_by_polarisation": {"at 22° from c": 1.77, "along b": 1.78, "at 13° from a": 1.8}, "birefringence_at_long_wavelengths": 0.019, "birefringence_at_589_nm": 0.021, "abbe_number": 40, "onset_of_direct_absorption_at_1_per_μm_eV": 5.86, "onset_above_band_gap_eV": 0.12, "onset_of_direct_absorption_at_10_per_μm_eV": 6.16, "direct_absorption_at_589_nm_per_μm": 0, "efficiency_of_an_ideal_solar_cell_0.5_μm_thick_by_direct_absorption_percent": 0.0}, "structure": {"cell": {"a": 15.853, "b": 9.142, "c": 8.698, "beta": 125.31}, "sites": [["Bi", "8f", 0.1162, 0.2584, 0.0415], ["S", "4e", 0, 0.4146, 0.25], ["S", "8f", 0.1555, 0.1113, 0.7481], ["O", "8f", 0.0692, 0.2155, 0.6932], ["O", "8f", 0.0711, 0.319, 0.2367], ["O", "8f", 0.0615, 0.4956, 0.9214], ["O", "8f", 0.1108, 0.0291, 0.1541], ["O", "8f", 0.2213, 0.1726, 0.6934], ["O", "8f", 0.2182, 0.0982, 0.9557]], "relaxed_in": "r²SCAN", "starting_structure": "a calculated one from the Materials Project"}, "ground_state": {"method": "r²SCAN", "program": "dft", "energy_above_hull_meV_per_atom": 24, "magnetic_order": "none"}, "notes_on_the_results": {"notes": ["Every transition is moved up by 0.92 eV, which makes the least direct gap 5.84 eV, as in HSE06. The band gap in HSE06 is 5.74 eV, and without phonons nothing is absorbed between the two.", "The transition across r²SCAN's least direct gap, at Γ, is weak: its Kane energy 2|p|²/m is 0.97 eV, as a mean over polarisations. The first transition at that point whose mean Kane energy is 1 eV or more lies 0.54 eV higher.", "Some polarisation reaches 1 per μm at 5.84 eV, and at 6.05 eV all of them do, a spread of 0.21 eV. The first polarisation lies at 50° from c and the last at 9° from a, 84° apart.", "Up to 13 eV, the mean ε₂, smoothed by 0.1 eV, has peaks of 3.8 at 7.1 eV and 3.7 at 8.6 eV.", "Spin–orbit coupling, which is left out, narrows the least direct gap by 1.12 eV, and may move the onsets by as much.", "The remaining notes are on the crystal's structure and ground state.", "The crystal's relaxation moved far from the starting structure.", "The crystal lies 24 meV per atom above another structure of this formula, one from the Materials Project in space group C2/c too but with its atoms arranged differently.", "Without spin–orbit coupling, a wide gap in r²SCAN of an oxide of Bi is typically within about 10% of the measured edge of absorption."]}, "run_times": {"this_property": ["HSE06 single point with band energies (34 atoms, 12 k-points, bands at 3 k-points): 42 s on 16 vCPUs (Intel Xeon).", "r²SCAN single point with independent-particle optics (34 atoms, 36 k-points, 227 bands, k·p interpolation between the k-points): 70 s on 16 vCPUs (Intel Xeon).", "r²SCAN single point with independent-particle optics (34 atoms, 36 k-points, 1 k-point for the optics, 67 empty bands): 11 s on 16 vCPUs (AMD EPYC).", "Together these used 33 vCPU-minutes."]}}